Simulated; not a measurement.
{"formula": "GdPuSe2", "space_group": "R-3m", "property": "band gap", "method": {"name": "HSE06, without phonons or spin–orbit coupling", "program": "dft", "known_error": "In our tests HSE06 left no gap in two magnets that are measured to have one of about 1 eV or more."}, "notes": ["The calculation keeps the crystal's symmetry, so it could miss a gap that needs orbitals or charges to order, or atoms to pair.", "The remaining notes are on the crystal's structure and ground state.", "A partly filled 5f shell has several states in r²SCAN, and a calculation can end in one that is up to 0.1 eV per atom above the lowest, with another gap and another ranking of the magnetic orders. In our tests, r²SCAN's volumes for metals with moments on plutonium ran from 6% too small to 10% too large.", "The ground state's moments on plutonium are the spins alone, without the orbital moments that spin–orbit coupling brings. The real moments on plutonium, and their order, may be quite different, and in many such metals they vanish.", "DFT can miss strong correlation in the 5f bands of plutonium, so the real states at the Fermi level may be quite different.", "r²SCAN+rVV10 can give a metal moments that are too large, or that the real one lacks, and can choose the wrong order."], "caution": "Some of these results are doubtful; see the notes after them.", "structure": {"cell": {"a": 4.072, "c": 20.699}, "sites": [["Gd", "3a", 0, 0, 0], ["Pu", "3b", 0, 0, 0.5], ["Se", "6c", 0, 0, 0.252]], "relaxed_in": "r²SCAN+rVV10", "starting_structure": "a guess, made by putting other elements into another crystal's structure, and relaxing or resizing it with learned potentials"}, "values": {"band_gap_eV": 0.0}, "ground_state": {"method": "r²SCAN+rVV10", "program": "dft", "energy_above_hull_meV_per_atom": 0, "band_gap_eV": 0.0, "band_gap_with_spin_orbit_eV": 0.0, "magnetic_order": "ferrimagnetic"}, "notes_on_the_results": {"notes": ["Neither spin has a gap at the Fermi level in HSE06.", "HSE06's state is the lower of two that were found with the d or f orbitals filled differently, by 34 meV per atom."]}, "run_times": {"this_property": ["HSE06 single point with band energies, 3 runs (4 atoms, 196 k-points, bands at 11 k-points, spin-polarised): 4.0 to 17 min each on 16 vCPUs (Intel Xeon), summing to 27 min.", "PBEsol+U single point, 3 runs (4 atoms, 36 k-points, spin-polarised): 7 to 12 s each on 4 vCPUs (Intel Xeon), summing to 28 s.", "PBEsol+U search for the lowest filling of the orbitals (4 atoms, 36 k-points, spin-polarised, light settings): 14 s on 4 vCPUs (Intel Xeon).", "HSE06 single point with band energies, with its SCF unconverged, 2 runs (4 atoms, 196 k-points, bands at 11 k-points, spin-polarised): 1.7 to 3.5 min each on 16 vCPUs (Intel Xeon).", "Together these used 8.7 vCPU-hours."]}}